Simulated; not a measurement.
{"formula": "Ca4Ta2O9", "space_group": "P2_1/c", "property": "point defect", "of": {"defect": "F on O's site", "site": ["O", "4e", 0.1979, 0.7039, 0.6293]}, "method": {"name": "r²SCAN supercell at one k-point, searched from several starting structures in PBEsol, corrected for its size, and set against HSE06's band edges", "program": "VASP 6.6.1, with our DFT code for the band edges and the permittivity, and pydefect 0.10.1 for the correction"}, "notes": ["Only the nearest neighbours are listed, so longer bonds may be left out. In such a compound of Ta, HSE06's gap may be too wide as well as too narrow, and the levels' depths err with it. The edges' error also passes into the formation energies of charged states, and of those with a shallow or localised carrier.", "The remaining notes are on the crystal's structure and ground state.", "In a wide-gap oxide of Ti, V, Nb, Ta, Mo or W, the gap in r²SCAN is typically 0 to 15% below the measured edge of absorption, by our tests."], "caution": "Some of these results are doubtful; see the notes after them.", "structure": {"cell": {"a": 9.807, "b": 5.519, "c": 17.046, "beta": 124.04}, "sites": [["Ca", "2a", 0, 0, 0], ["Ca", "2d", 0.5, 0, 0.5], ["Ca", "4e", 0.0463, 0.0196, 0.395], ["Ca", "4e", 0.2855, 0.5033, 0.7709], ["Ca", "4e", 0.3773, 0.0183, 0.0715], ["Ta", "4e", 0.174, 0.5079, 0.3358], ["Ta", "4e", 0.3322, 0.5105, 0.1641], ["O", "4e", 0.0458, 0.699, 0.7498], ["O", "4e", 0.1226, 0.6154, 0.4238], ["O", "4e", 0.172, 0.1702, 0.5533], ["O", "4e", 0.1979, 0.7039, 0.6293], ["O", "4e", 0.2236, 0.0923, 0.735], ["O", "4e", 0.2638, 0.2103, 0.4038], ["O", "4e", 0.378, 0.6783, 0.3987], ["O", "4e", 0.4434, 0.6183, 0.1069], ["O", "4e", 0.48, 0.2089, 0.2176]], "relaxed_in": "r²SCAN", "starting_structure": "a calculated one from the Materials Project"}, "values": {"host_band_gap_eV": 5.58, "stable_charges": [1, 0], "further_charges_may_be_stable": true, "transition_levels": [{"charges": "+1/0", "above_valence_band_eV": 4.83, "below_conduction_band_eV": 0.75, "kind": "electron localised at the defect"}], "formation_energy_with_fermi_level_at_valence_band_top_eV": {"+1": -3.6, "0": 1.23}, "formation_energy_with_fermi_level_in_mid_gap_eV": -0.81, "growth_for_these_energies": {"favours_the_defect": "most", "chemical_potentials_from_elements_at_0_K_eV": {"F": -5.29, "O": -4.61}, "in_equilibrium_with": ["elemental Ta", "solid CaF₂ from the Materials Project", "solid Ca₂Ta₂O₇ (structure by analogy)"]}, "unpaired_electrons": {"+1": 0, "0": 1}, "capture_of_a_carrier": {"charge_before": 0, "captures": "hole", "zero_phonon_line_eV": 4.83, "relaxation_energy_eV": 1.07, "mean_phonon_energy_meV": 80, "huang_rhys_factor": 13.4, "classical_barrier_to_nonradiative_capture_eV": 3.32, "emission_peak_if_radiative_eV": 3.77, "emission_width_at_300_K_eV": 0.72}}, "ground_state": {"method": "r²SCAN", "program": "our DFT code", "energy_above_hull_meV_per_atom": 0, "magnetic_order": "none"}, "notes_on_the_results": {"notes": ["Charges from +1 to −1 were calculated, in a supercell of 120 atoms whose images lie 11.0 Å apart. There, at one mean-value k-point, away from Γ, VASP relaxed twelve defect structures with PBEsol, and then, with r²SCAN, the best at each charge that the defect held. A relaxation stops, often at its first step in the second functional, once it is predicted to gain under 4 meV more in the first or 8 meV in the second, and that gain is counted. One that runs out of steps may have up to 50 meV left. The size correction (after Kumagai and Oba) uses a static permittivity of 19 to 36 by axis. Of three sites it is on the one that is lowest at a charge of +1, by 0.01 and 0.19 eV in PBEsol. Its other charges were started only there, and on another site its levels may differ. Of the nine sites that O has, only three were calculated.", "Aligned by the mean electrostatic potential, HSE06's valence-band top lies 0.74 eV below r²SCAN's, and its conduction-band bottom 0.34 eV above r²SCAN's, whose gap is 4.50 eV with the supercell's settings. These values leave out spin–orbit coupling, which narrows the ground state's gap by 0.05 eV. Unless it is said below, a deep level stays put while those edges move, so its depth changes by that edge's shift.", "At the level (+1/0) the electron is localised on a single Ta (one with 1 F and 5 O neighbours). Its energy is taken from the orbital that it fills, in the distorted cell with that orbital empty, since r²SCAN would spread it out, and moves with the conduction-band bottom from r²SCAN to HSE06. It isn't known whether the defect can turn negative, since no starting structure put a second electron into the first one's distortion.", "At a charge of +1, it has 1 Ta at 2.17 Å and 2 Ca at 2.27 to 2.38 Å, where O had 1 Ta at 1.92 Å and 2 Ca at 2.26 to 2.34 Å. At a charge of 0 the defect has the localised electron. 72% of its orbital is on one Ta, with 6% on one O nearby. The Ta's 5 bonds to O, of 1.90 to 2.07 Å, lengthen by between 0.00 and 0.10 Å, and its bond to F, of 2.17 Å, hardly changes.", "At a charge of 0 the defect can capture a hole from the valence-band top, which frees 4.83 eV. The atoms then move, by 1.8 amu^½ Å in mass-weighted distance, and give 1.07 eV to phonons, so the emission peaks at 3.77 eV. Of that relaxation, 0.34 eV is the correction for the cell's size, mostly for the ions' polarisation beyond it. The motion and its forces are only those within the cell. By the forces that set off that motion, the phonons' mean energy is 80 meV, and so the Huang–Rhys factor is 13. That makes the band 0.69 eV wide at half its height in the cold, and 0.72 eV at 300 K. The two states' parabolas cross 3.3 eV up, which is the classical barrier to capture without light. Any error in HSE06's gap passes into these energies. Stiff modes rule the phonons' mean energy, so the Huang–Rhys factor is a lower bound. The hole is taken from its band's edge, though by this method it first traps itself in this crystal, by 1.06 eV, which would lower the zero-phonon line by as much. In our tests in GaN, this method's emission peaks were 0.15 to 0.9 eV too low.", "At a charge of −1 the extra electrons spread widely from each of the search's usual starting structures that settled in PBEsol, whose conduction band lies too low. So four distorted starting structures were relaxed again at a k-point where that band lies 0.12 eV higher. None gave a settled structure with those electrons localised in the gap. A DX centre isn't ruled out.", "By this method an electron also traps itself in the perfect crystal, by 0.35 eV, so no more than the rest of its depth binds it to the defect.", "F₂ and O₂ are taken as no richer than at 1000 K and 1 bar, and all else is at 0 K. With the Fermi level less than 3.60 eV above the valence-band top its energy is below zero, so it would form until it had pushed the Fermi level back. The supercell's shape and volume were held, and the strain around this F reaches its images, so the formation energies may be too high or too low."], "on_the_method": {"known_error": "Twenty donors' levels were 0.15 eV from measured ones on average, but the seven deeper than 0.1 eV were 0.4 off and the worst 1.4; formation energies were 0.5 eV off for Schottky and Frenkel pairs, nearly all in halides, and a like calculation of neutral oxygen vacancies was 0.8 eV off."}}, "run_times": {"this_property": ["Our DFT code, r²SCAN single point (60 atoms, 16 k-points): 13 s on 16 vCPUs (AMD EPYC).", "Our DFT code, HSE06 single point with band energies (60 atoms, 8 k-points, bands at 3 k-points): 5.3 min on 32 vCPUs (AMD EPYC).", "Our DFT code, r²SCAN single point with band energies (60 atoms, 30 k-points, bands at 4 k-points): 22 s on 16 vCPUs (AMD EPYC).", "Our DFT code, r²SCAN DFPT Γ-point phonons, permittivity and Born charges with their ground state (60 atoms, 16 k-points, further k-points of its own for the field's response): 6.3 min on 16 vCPUs (AMD EPYC).", "pydefect, finite-size charge corrections, 18 runs: 2 to 4 s each on 4 vCPUs (AMD EPYC), summing to 49 s.", "Its runs, timed or not, include those on the perfect crystal, and any on an element, but not those behind its hull of competing phases."]}}